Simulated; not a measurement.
{"formula": "Sr8Ge3N4", "space_group": "Cc", "property": "orbital make-up of the electronic states", "method": {"name": "r²SCAN+rVV10, with Löwdin's projections of the states", "program": "our DFT code", "known_error": "In our tests on 61 crystals, our DFT code and VASP agreed within 0.05 eV on a centre and 1 point on a share nine times in ten, but another choice of orbitals often changes a share by 10 to 60% of itself, and typically moves a centre by 0.1 eV, or by 0.3 for an early metal's d and 0.7 for a metal's p."}, "notes": ["Our DFT code projects the states on free atoms' orbitals, made orthogonal by Löwdin's method, and our own script averages over energy, so counts and shares are approximate.", "A shell's centre is the mean energy of the middle 80% of its filled states, over all its element's atoms, and its marks are the means around their 10% and 90% points. Its count includes its share of the bonds, so a formally empty shell has one too.", "What a shell has below the lowest energy that is counted, as in the 2s bands of N, O and F, is left out, so its count can be short.", "Energies are from the valence-band top, and states are counted down to −12 eV, or −17 for Ge 4s. A shell may have gaps between its marks, so its centre is a mean and needn't be a level. Weight in a distant band can pull a mark far out, and the centre too.", "The shares of the highest filled and the lowest empty state are means over any states that are degenerate with them. Those within 0.3 eV can differ, since a flatter band nearby can outweigh that state.", "The empty d shell of Sr is projected on for the shares, and not for the counts.", "The d shell of Sr is wide enough to take in part of the neighbours' states, so its weight in the filled states can be too high."], "caution": "Some of these results are doubtful; see the notes after them.", "values": {"filled_shells": {"Ge 4s": {"electrons_per_atom": 1.4, "centre_eV": -6.96, "lower_mark_eV": -10.5, "upper_mark_eV": -6.5}, "Ge 4p": {"electrons_per_atom": 3.3, "centre_eV": -0.88, "lower_mark_eV": -3.2, "upper_mark_eV": -0.2}, "N 2p": {"electrons_per_atom": 4.6, "centre_eV": -2.29, "lower_mark_eV": -4.4, "upper_mark_eV": -1.3}}, "shares_within_0.3_eV_of_the_valence_band_top_percent": {"Ge 4p": 61, "Sr 4d": 29, "N 2p": 4, "the rest": 5}, "shares_within_0.3_eV_of_the_conduction_band_bottom_percent": {"Sr 4d": 23, "Ge 4s": 16, "Ge 4p": 6, "N 2p": 3, "the rest": 52}, "shares_of_the_highest_filled_state_percent": {"Ge 4p": 62, "Sr 4d": 28, "N 2p": 6, "the rest": 3}, "shares_of_the_lowest_empty_state_percent": {"Ge 4s": 19, "Sr 4d": 18, "Ge 4p": 1, "N 2p": 1, "the rest": 61}}, "structure": {"cell": {"a": 10.058, "b": 17.043, "c": 9.993, "beta": 117.89}, "sites": [["Sr", "4a", 0, 0.0215, 0], ["Sr", "4a", 0.0179, 0.2056, 0.5859], ["Sr", "4a", 0.0637, 0.3927, 0.405], ["Sr", "4a", 0.0781, 0.2393, 0.9593], ["Sr", "4a", 0.2352, 0.43, 0.1575], ["Sr", "4a", 0.2976, 0.1179, 0.4703], ["Sr", "4a", 0.3859, 0.0859, 0.1735], ["Sr", "4a", 0.3938, 0.2964, 0.6782], ["Ge", "4a", 0.2191, 0.0633, 0.8121], ["Ge", "4a", 0.2183, 0.279, 0.3119], ["Ge", "4a", 0.2295, 0.3996, 0.825], ["N", "4a", 0.0483, 0.33, 0.1527], ["N", "4a", 0.1422, 0.2405, 0.4422], ["N", "4a", 0.2972, 0.2012, 0.2401], ["N", "4a", 0.3588, 0.3578, 0.4214]], "relaxed_in": "r²SCAN+rVV10", "starting_structure": "a calculated one from the Open Quantum Materials Database"}, "ground_state": {"method": "r²SCAN+rVV10", "program": "our DFT code", "energy_above_hull_meV_per_atom": 0, "magnetic_order": "none"}, "notes_on_the_results": {"notes": ["The rest of the states lies in shells that aren't named, such as most elements' outer s, or in no orbital, as between the atoms. At the conduction-band bottom it is so large that the named shells are a poor description. Most metals' empty p shells aren't projected on, so their neighbours' counts and shares take in part of that weight.", "The remaining notes are on the crystal's structure and ground state.", "At its size, the gap in r²SCAN+rVV10 is typically 20 to 40% too narrow, by our tests, and can be under half the real one."]}, "run_times": {"this_property": ["Our DFT code, r²SCAN+rVV10 single point with density of states, 2 runs (30 atoms, 4×4×4 k-mesh, 7×7×7 k-mesh for the density of states): 3.9 to 8.5 min each on 16 vCPUs.", "Of these, the runs added for the analysis of the shells (methods run: r²SCAN+rVV10) used 62 vCPU-minutes.", "Of these, the runs added for the analysis of the band edges (methods run: r²SCAN+rVV10) used 2.3 vCPU-hours.", "A calculation may also rest on runs that weren't added for it."]}}